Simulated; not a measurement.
{"material": "amorphous Ge₄₉As₁₁Te₄₀", "family": "selector and phase-change alloys", "design": {"base": "Ge", "second": "Te", "second_percent": 40, "third": "As", "third_percent": 11, "fourth": null, "fourth_percent": 0}, "nominal_atomic_percent": {"As": 11.0, "Ge": 49.0, "Te": 40.0}, "method": "One cell of this glass, which learned potentials quenched from the melt and DFT then relaxed. One cell's values scatter about the glass's. The melts were cooled under a load, which was chosen to bring six trial glasses near their measured densities. So fast a quench leaves more disorder than a real glass has, and the composition may really crystallise or unmix. VASP then calculated the cells in r²SCAN+rVV10 at one k-point, without spin. A cell counts as relaxed if no force is over 0.15 eV/Å. A learned potential proposes how the ions follow a strain or a field, and directions in which it slides are pinned. That can leave one cell's modulus a fifth too high. The moduli are Voigt's averages, an upper bound. Neighbours are counted within 0.4 Å of the sum of their covalent radii but not across four-membered rings, and their means are over the atoms. The mean bond length averages each kind of bond's median. The formation energy is from the elements' crystals and molecules, whose runs had their own cutoff and k-meshes, with no correction. The electrons' responses are plain r²SCAN's. The spectrum is of independent electrons on a finer mesh, with the empty bands raised by HSE06's shift. Tauc's line is fitted where α is 100,000 to 400,000 per cm. The index is at 1550 nm, from that spectrum alone. The index leaves out the defects' absorption, below the Tauc gap or under 0.25 eV in r²SCAN. A nearly gapless cell's index can be a fifth from the others'.", "check_against_measurements": {"summary": "Against measurements on chalcogenide films and glasses, this method's mean error, and its root-mean-square error in a change, were: density 3% low and 4% (32 cases, and 1 with no value); Young's modulus 14% low and 20% (32 cases); index 7% high and 11% (18 cases); dielectric constant κ 4% high and 24% (8 cases, and 2 with no value); Tauc gap 22% low and 29% (27 cases). Over amorphous materials of all sorts, they were 1% high and 2% for 50 bond lengths, and 1% high and 13% for 53 coordination numbers. Between like materials the Tauc gap did no better than predicting no change. There were too few cases to judge dielectric constant κ. No formation energy or thermal conductivity was compared.", "properties": {"density": {"bar": "met", "least_change_taken_as_resolved": "10%"}, "Young's modulus": {"bar": "missed, with an error in a change of 20%, against a bar of 13% and 44% for predicting no change", "least_change_taken_as_resolved": "22%"}, "refractive index": {"bar": "missed, with an error in a change of 11%, against a bar of 3.5% and 22% for predicting no change", "least_change_taken_as_resolved": "13%"}, "mean bond length": {"bar": "missed, with an error in a change of 2.7% among films, against a bar of 2% and 22% for predicting no change", "least_change_taken_as_resolved": "4%"}, "mean coordination number": {"bar": "missed, with an error in a change of 13% (15% among films), against a bar of 10% and 69% for predicting no change", "least_change_taken_as_resolved": "17%"}}, "failed": {"Tauc gap, between like materials": "an error in a change of 29%, against a bar of 9% and 24% for predicting no change"}}, "atoms_in_the_cell": {"As": 12, "Ge": 49, "Te": 40}, "density_g_per_cm3": 5.368, "youngs_modulus_gpa": 32.735, "mean_coordination": 3.089, "mean_bond_length_angstrom": 2.606, "formation_energy_ev_per_atom": 0.087, "refractive_index": 4.742, "bulk_modulus_gpa": 22.857, "shear_modulus_gpa": 12.977, "hse06_gap_between_levels_at_gamma_ev": 0.52, "failures": ["It gave no response to a field. Its gap in r²SCAN is under 0.25 eV, which is too narrow for a finite field."], "structure_from_the_learned_potential": {"cubic_cell_side_angstrom": 14.33, "positions_angstrom": {"As": [[12.812, 7.463, 8.156], [9.608, 11.858, 11.823], [7.803, 13.42, 11.158], [13.142, 2.77, 6.489], [6.908, 8.52, 4.701], [10.406, 6.243, 5.196], [10.563, 5.256, 10.749], [8.379, 2.317, 13.904], [8.694, 13.753, 8.918], [4.701, 7.378, 4.894], [5.209, 9.77, 8.123], [13.685, 3.493, 8.784]], "Ge": [[4.299, 12.618, 2.437], [5.461, 7.113, 1.932], [0.387, 0.837, 6.165], [11.859, 9.872, 5.308], [1.271, 13.364, 8.338], [2.477, 13.211, 4.127], [0.873, 13.034, 11.894], [0.379, 7.881, 0.649], [1.403, 6.738, 2.664], [11.921, 5.22, 8.665], [10.886, 8.169, 6.8], [9.954, 12.082, 0.04], [13.311, 6.502, 13.445], [11.528, 11.417, 10.275], [13.308, 11.36, 12.025], [0.846, 1.282, 11.974], [12.621, 1.802, 10.453], [12.818, 9.241, 1.511], [12.682, 11.786, 6.639], [12.284, 3.863, 11.831], [2.494, 4.335, 8.93], [7.989, 6.295, 4.481], [7.324, 9.136, 7.092], [3.324, 9.346, 4.666], [4.293, 3.634, 0.116], [8.915, 8.034, 12.687], [4.782, 0.291, 12.756], [5.165, 7.029, 13.719], [10.983, 1.751, 1.161], [0.394, 4.531, 5.824], [13.758, 9.868, 3.731], [0.267, 12.187, 3.53], [6.033, 5.773, 7.837], [6.483, 0.177, 4.867], [1.81, 9.388, 13.499], [4.44, 7.577, 7.311], [1.093, 8.294, 4.641], [3.042, 13.064, 6.557], [7.351, 1.322, 8.057], [10.138, 9.602, 9.095], [9.223, 0.932, 12.048], [11.473, 5.43, 2.884], [13.907, 12.812, 1.235], [4.354, 11.035, 6.18], [4.533, 13.976, 10.315], [0.32, 6.899, 6.611], [10.526, 8.279, 2.241], [12.368, 11.236, 0.07], [7.547, 0.547, 1.087]], "Te": [[14.171, 4.67, 3.223], [12.812, 13.703, 4.805], [4.346, 9.292, 12.637], [9.608, 13.942, 2.368], [12.13, 13.388, 8.646], [8.119, 7.117, 8.589], [6.322, 12.941, 14.16], [2.848, 3.918, 6.275], [8.79, 0.749, 5.815], [0.33, 9.223, 11.334], [6.188, 11.912, 4.346], [5.169, 4.028, 9.439], [10.596, 3.025, 3.509], [5.785, 1.555, 2.745], [13.642, 1.082, 1.255], [8.803, 11.339, 7.458], [9.83, 2.39, 9.889], [8.012, 9.846, 10.981], [11.434, 7.777, 11.823], [3.518, 10.003, 2.195], [1.795, 1.358, 3.95], [3.552, 5.173, 2.445], [1.845, 12.125, 14.206], [2.779, 11.928, 10.417], [3.327, 5.454, 12.79], [11.75, 4.533, 0.007], [6.651, 4.433, 5.705], [2.723, 1.364, 14.121], [8.686, 9.37, 0.563], [2.153, 7.236, 8.503], [7.693, 5.569, 2.007], [4.843, 0.766, 6.78], [0.681, 10.837, 7.199], [9.896, 10.451, 3.763], [6.198, 2.514, 12.396], [7.255, 6.089, 12.354], [2.549, 1.451, 9.913], [10.085, 4.354, 6.978], [11.443, 14.177, 12.812], [0.184, 5.215, 11.555]]}}, "structure_relaxed_by_dft": {"cubic_cell_side_angstrom": 14.355, "positions_angstrom": {"As": [[12.97, 7.513, 8.146], [9.742, 11.658, 11.811], [7.999, 13.257, 11.167], [12.971, 2.856, 6.43], [6.875, 8.522, 4.744], [10.411, 6.36, 5.258], [10.609, 5.457, 10.751], [8.369, 2.284, 13.845], [8.879, 13.758, 8.927], [4.674, 7.399, 4.893], [5.132, 9.901, 8.101], [13.629, 3.419, 8.73]], "Ge": [[4.357, 12.779, 2.358], [5.504, 7.078, 2.011], [0.317, 0.946, 6.177], [11.925, 9.946, 5.307], [1.278, 13.308, 8.352], [2.434, 13.333, 4.014], [0.839, 13.022, 11.923], [0.42, 7.9, 0.687], [1.44, 6.728, 2.664], [12.002, 5.308, 8.686], [11.053, 8.265, 6.824], [10.015, 12.135, 14.344], [13.449, 6.431, 13.478], [11.649, 11.203, 10.163], [13.364, 11.261, 12.02], [0.811, 1.291, 12.042], [12.52, 1.774, 10.365], [12.837, 9.223, 1.527], [12.705, 11.822, 6.712], [12.226, 3.854, 11.817], [2.445, 4.219, 8.86], [7.99, 6.311, 4.531], [7.26, 9.211, 7.119], [3.358, 9.413, 4.61], [4.312, 3.74, 0.022], [8.857, 8.041, 12.813], [4.761, 0.243, 12.789], [5.21, 7.084, 13.814], [11.007, 1.795, 1.337], [0.302, 4.533, 5.731], [13.814, 9.873, 3.733], [0.264, 12.195, 3.563], [6.039, 5.867, 7.847], [6.527, 0.205, 4.892], [1.911, 9.383, 13.612], [4.446, 7.663, 7.304], [1.147, 8.314, 4.615], [2.988, 13.194, 6.475], [7.345, 1.289, 8.221], [10.036, 9.539, 8.909], [9.309, 0.808, 12.078], [11.291, 5.515, 2.882], [13.951, 12.726, 1.244], [4.325, 11.151, 6.111], [4.532, 14.022, 10.297], [0.388, 6.876, 6.552], [10.552, 8.329, 2.366], [12.38, 11.207, 0.044], [7.583, 0.522, 1.054]], "Te": [[14.036, 4.804, 3.152], [12.792, 13.7, 4.851], [4.457, 9.433, 12.784], [9.654, 14.025, 2.407], [12.293, 13.397, 8.767], [7.983, 7.313, 8.822], [6.359, 12.932, 14.146], [2.691, 3.572, 6.122], [8.79, 0.828, 5.93], [0.444, 9.144, 11.442], [6.23, 11.977, 4.282], [5.11, 4.07, 9.396], [10.603, 3.053, 3.622], [5.848, 1.58, 2.723], [13.734, 1.008, 1.369], [8.765, 11.43, 7.373], [9.739, 2.234, 9.849], [7.828, 9.878, 11.265], [11.403, 7.73, 11.905], [3.695, 10.105, 2.149], [1.446, 1.472, 3.735], [3.527, 5.106, 2.429], [1.862, 12.107, 14.223], [2.776, 11.959, 10.386], [3.319, 5.616, 12.759], [11.967, 4.409, 0.016], [6.682, 4.435, 5.769], [2.725, 1.475, 14.125], [8.78, 9.409, 0.646], [2.191, 7.119, 8.472], [7.777, 5.589, 2.023], [4.83, 0.739, 6.791], [0.678, 10.829, 7.252], [9.95, 10.561, 3.802], [6.234, 2.429, 12.328], [7.261, 6.027, 12.496], [2.568, 1.478, 9.995], [10.073, 4.529, 7.073], [11.554, 14.209, 12.907], [0.212, 5.036, 11.589]]}}, "run_times": ["melt and quench on a learned NEP in LAMMPS, and an anneal on PET-MAD-S 1.6, 6 runs (97 to 103 atoms): 912 to 1,251 s each on 4 vCPUs (AMD EPYC).", "r²SCAN+rVV10 relaxation in VASP, 6 runs (97 to 103 atoms): 560 to 1,204 s each on 16 vCPUs (AMD EPYC, Intel Xeon).", "r²SCAN response to a field in VASP, with no result, 2 runs: 115 to 136 s each on 16 vCPUs (AMD EPYC).", "r²SCAN+rVV10 elastic constants in VASP, 6 runs (97 to 103 atoms): 551 to 1,075 s each on 16 vCPUs (Intel Xeon).", "HSE06 levels in VASP, 4 runs (97 to 103 atoms): 115 to 286 s each on 16 vCPUs (AMD EPYC).", "r²SCAN optical spectrum in VASP, 4 runs (97 to 103 atoms): 284 to 574 s each on 16 vCPUs (AMD EPYC, Intel Xeon).", "r²SCAN response to a field in VASP, 2 runs (97 to 103 atoms): 2,121 to 2,762 s each on 16 vCPUs (AMD EPYC, Intel Xeon).", "r²SCAN+rVV10 force constants in VASP (97 atoms): 370 s on 16 vCPUs (Intel Xeon)."]}